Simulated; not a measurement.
{"formula": "NaCd4SbP2", "space_group": "R-3m", "property": "effective masses", "method": {"name": "r²SCAN+rVV10 without spin–orbit coupling or phonons, as the bare bands' conductivity masses, averaged over each edge's carriers at 300 K", "program": "The DFT code and BoltzTraP2 26.3.1", "known_error": "Our tests don't cover masses that fail their checks, or that are from a gap under 0.1 eV."}, "notes": ["Carrier masses, by BoltzTraP2 on the DFT code's bands in r²SCAN+rVV10 without spin–orbit coupling, whose gap is 0.05 eV. They are averaged over the carriers in all of a band edge's valleys at 300 K, with one relaxation time. The figures in these notes are only a guide, and aren't given as values."], "caution": "Some of these results are doubtful; see the notes after them.", "values": {"electron_mass_mₑ": null, "hole_mass_mₑ": null}, "structure": {"cell": {"a": 4.433, "c": 34.28}, "sites": [["Na", "3a", 0, 0, 0], ["Cd", "6c", 0, 0, 0.2062], ["Cd", "6c", 0, 0, 0.3962], ["Sb", "3b", 0, 0, 0.5], ["P", "6c", 0, 0, 0.2816]], "relaxed_in": "r²SCAN+rVV10", "starting_structure": "a calculated one, made by putting other elements into a structure from the Materials Project or the Crystallography Open Database and relaxing it with the learned potential PET-OMat"}, "ground_state": {"method": "r²SCAN+rVV10", "program": "dft", "energy_above_hull_meV_per_atom": 12, "magnetic_order": "none"}, "notes_on_the_results": {"notes": ["Electrons, whose edge lies at Γ: 0.22 mₑ in the ab plane and 0.23 along c, with a harmonic mean of 0.22. Their density-of-states mass, with all bands and valleys, is 0.65 mₑ. At the edge's own wavevector, the next band lies 0.32 eV higher. Among the states within 0.1 eV of the edge, that vertical distance falls to about 0.24 eV.", "Holes, whose edge lies at Γ: 0.30 mₑ in the ab plane and 10.9 along c, with a harmonic mean of 0.45. Their density-of-states mass, with all bands and valleys, is 1.19 mₑ. Two bands meet at the edge, to within 5 meV.", "With a gap under 0.1 eV the masses are unsure, since a slight error in the levels could close it, or change a light mass greatly.", "The remaining notes are on the crystal's structure and ground state.", "In r²SCAN+rVV10, a gap as narrow as this crystal's is often half the real one, or less."]}, "run_times": {"this_property": ["r²SCAN+rVV10 single point with band energies (8 atoms, 338 k-points, bands at 42 k-points): 17 s on 4 vCPUs (Intel Xeon).", "r²SCAN+rVV10 single point with band energies, 5 runs (8 atoms, 338 k-points): from 9 s (bands at 248 k-points) to 24 s (bands at 320 k-points) on 16 vCPUs, summing to 88 s.", "BoltzTraP2, band interpolation and Boltzmann transport (8 atoms, 4 bands, 644 irreducible k-points): 26 s on 4 vCPUs (AMD EPYC).", "Together these used 26 vCPU-minutes."]}}